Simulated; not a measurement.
{"formula": "Tl3CaMn2Cl9", "space_group": "P-3m1", "property": "magnetic ordering temperature, exchange couplings and magnons", "method": {"name": "r²SCAN+U+rVV10 (U = 1.7 eV on Mn) fit to collinear orders' energies, with a classical Monte Carlo", "program": "The DFT code and UppASD 6.0.2", "known_error": "On oxides and fluorides with a U it was mostly too low, and came within a quarter of the measured ordering temperature for 7 of 9 in our first test but only 1 of 11 in a second, where it gave 0.1 to 2 times the measured one, and it was far too high for a ferromagnetic iodide."}, "notes": ["The couplings are from the energies of collinear orders, with the relaxed crystal held. 12 runs were made, in cells of up to 30 atoms. The k-meshes have 16 to 36 points.", "The magnons are from linear spin-wave theory without anisotropy.", "The Curie–Weiss temperature is much rougher than an ordering temperature, and can have the wrong sign where couplings compete.", "A coupling's neighbours are the number of such pairs that an atom of its first site has, on average.", "With the same couplings, quantum spins S would have mean-field and Curie–Weiss temperatures (S + 1)/S times as large as these classical ones.", "With a U the couplings and magnons may still be too strong. Classical spins order too low, which can hide that in the temperature.", "The values leave out spin–orbit coupling.", "The remaining notes are on the crystal's structure and ground state.", "In our tests on five chlorides and bromides, the gap in r²SCAN with a U was up to 1.5 eV too narrow.", "With spin–orbit coupling a gap in r²SCAN+U+rVV10 is usually too narrow, so it needn't be nearer the real one than the gap without.", "r²SCAN+U+rVV10 can choose the wrong magnetic order, or give one to a crystal that really has none."], "caution": "The crystal's structure or ground state is in some doubt; see the notes after the results.", "values": {"neel_temperature_K": 35, "mean_field_temperature_K": 79, "curie_weiss_temperature_K": -88, "model_keeps_the_order": true, "magnon_bandwidth_meV": 7.9, "fastest_magnon_speed_km_per_s": 3.5, "slowest_magnon_speed_km_per_s": 1.3, "mean_spins_with_what_they_induce_μB": {"Mn": 5.0}, "chief_couplings": [{"pair": "Mn–Mn", "distance_Å": 5.04, "neighbours": 3, "spins": "opposed", "J_meV": -7.1}, {"pair": "Mn–Mn", "distance_Å": 7.18, "neighbours": 6, "spins": "parallel", "J_meV": -0.2}, {"pair": "Mn–Mn", "distance_Å": 7.3, "neighbours": 3, "spins": "opposed", "J_meV": -0.09}]}, "structure": {"cell": {"a": 7.179, "c": 8.884}, "sites": [["Tl", "1a", 0, 0, 0], ["Tl", "2d", "1/3", "2/3", 0.3125], ["Ca", "1b", 0, 0, 0.5], ["Mn", "2d", "1/3", "2/3", 0.8383], ["Cl", "3e", 0.5, 0, 0], ["Cl", "6i", 0.1705, 0.8295, 0.6781]], "relaxed_in": "r²SCAN+U+rVV10 (U = 1.7 eV on Mn)", "starting_structure": "a calculated one from the Alexandria database"}, "ground_state": {"method": "r²SCAN+U+rVV10", "program": "dft", "energy_above_hull_meV_per_atom": 31, "magnetic_order": "antiferromagnetic"}, "notes_on_the_results": {"notes": ["They are fitted to E = −Σ J e·e over pairs of unit vectors, so a positive J favours parallel spins. There are 5 couplings, out to 8.9 Å, which take in those of longer bonds. Of the couplings, 2 are too small to tell from none, and taken as none. The fit misses the energies by 0.12 meV per spin, where those energies span 22 meV per spin.", "All of one atom's couplings add up to: Mn +20.4 meV. In such a sum each counts as positive where it favours this order. In the model, parallel spins lie 22 meV per spin above this order, with the structure held.", "In the model this order is stable against every small turn, so no spiral, canting or other order lies lower.", "The remaining notes are on the crystal's structure and ground state.", "In rougher runs, whose k-points may differ, another magnetic order lies only 0.3 meV per Mn above the one that is given, and has a gap in r²SCAN+U+rVV10 that is about 0.3 eV narrower."]}, "run_times": {"this_property": ["r²SCAN+U+rVV10 single point, 2 runs (15 atoms, 36 k-points, spin-polarised): 20 to 31 s each on 4 vCPUs (Intel Xeon).", "r²SCAN+U+rVV10 single point, 10 runs (30 atoms, spin-polarised): from 12 s (36 k-points) to 22 s (18 k-points) on 16 vCPUs (Intel Xeon), summing to 3.0 min.", "UppASD, classical Heisenberg Monte Carlo temperature scan with the model's ground state and spin waves (2 spins and 12 couplings per cell, supercells of some thousands of spins): 16 s on 16 vCPUs (AMD EPYC).", "Together these used 55 vCPU-minutes."]}}